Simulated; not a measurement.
{"formula": "MnTiTaO6", "space_group": "P4_2nm", "property": "orbital make-up of the electronic states", "method": {"name": "r²SCAN+U (U = 1.7 eV on Mn and 1.4 eV on Ti), with Löwdin's projections of the states", "program": "our DFT code", "known_error": "In our tests on eleven compounds of Cr to Ni, VASP's U, which acts on other orbitals than our DFT code's, gave the d states 1 to 9 points more of the valence edge, in one made the lowest empty state another band's, and moved the d states' centre up by up to 0.4 eV and the anion's p down by up to 0.6 in the five where those were compared, while another choice of orbitals often changes a share by 10 to 60% of itself."}, "notes": ["Our DFT code projects the states on free atoms' orbitals, made orthogonal by Löwdin's method, and our own script averages over energy, so counts and shares are approximate.", "A shell's centre is the mean energy of the middle 80% of its filled states, over all its element's atoms, and its marks are the means around their 10% and 90% points. Its count includes its share of the bonds, so a formally empty shell has one too.", "What a shell has below the lowest energy that is counted, as in the 2s bands of N, O and F, is left out, so its count can be short.", "Energies are from the valence-band top, and states are counted down to −12 eV. A shell may have gaps between its marks, so its centre is a mean and needn't be a level. Weight in a distant band can pull a mark far out, and the centre too.", "The U lowers the filled states of the shell that it acts on and raises the empty ones, so these figures depend on its size.", "The shares of the highest filled and the lowest empty state are means over any states that are degenerate with them. Those within 0.3 eV can differ, since a flatter band nearby can outweigh that state.", "The rest of the states lies in shells that aren't named, such as most elements' outer s, or in no orbital, as between the atoms. Most metals' empty p shells aren't projected on, so their neighbours' counts and shares take in part of that weight.", "These states are calculated without spin–orbit coupling, which would split Ta 5d.", "The remaining notes are on the crystal's structure and ground state.", "In our tests on oxides, the gap in r²SCAN with a U missed measured ones by 0.5 eV on average, and was about as often too wide as too narrow.", "r²SCAN+U can choose the wrong magnetic order, or give one to a crystal that really has none."], "caution": "The crystal's structure or ground state is in some doubt; see the notes after the results.", "structure": {"cell": {"a": 4.7, "c": 8.914}, "sites": [["Mn", "2a", 0, 0, 0], ["Ti", "2a", 0, 0, 0.3334], ["Ta", "2a", 0, 0, 0.6651], ["O", "4c", 0.1872, 0.1872, 0.4961], ["O", "4c", 0.1947, 0.1947, 0.1652], ["O", "4c", 0.1962, 0.1962, 0.8322]], "relaxed_in": "r²SCAN+U (U = 1.7 eV on Mn and 1.4 eV on Ti)", "starting_structure": "a calculated one from the Alexandria database"}, "values": {"filled_shells": {"Mn 3d": {"electrons_per_atom": 4.9, "centre_eV": -3.92, "lower_mark_eV": -6.1, "upper_mark_eV": -1.0}, "Ti 3d": {"electrons_per_atom": 1.8, "centre_eV": -4.35, "lower_mark_eV": -6.1, "upper_mark_eV": -2.1}, "Ta 5d": {"electrons_per_atom": 2.3, "centre_eV": -4.95, "lower_mark_eV": -6.4, "upper_mark_eV": -2.6}, "O 2p": {"electrons_per_atom": 4.9, "centre_eV": -3.69, "lower_mark_eV": -5.9, "upper_mark_eV": -1.7}}, "shares_within_0.3_eV_of_the_valence_band_top_percent": {"Mn 3d": 43, "O 2p": 41, "Ti 3d": 6, "Ta 5d": 4, "the rest": 6}, "shares_within_0.3_eV_of_the_conduction_band_bottom_percent": {"Mn 3d": 49, "O 2p": 33, "Ti 3d": 8, "Ta 5d": 5, "the rest": 6}, "shares_of_the_highest_filled_state_percent": {"O 2p": 46, "Mn 3d": 42, "Ti 3d": 3, "Ta 5d": 2, "the rest": 6}, "shares_of_the_lowest_empty_state_percent": {"Mn 3d": 50, "O 2p": 29, "Ti 3d": 10, "Ta 5d": 5, "the rest": 7}}, "ground_state": {"method": "r²SCAN+U", "program": "our DFT code", "energy_above_hull_meV_per_atom": 15, "magnetic_order": "antiferromagnetic"}, "notes_on_the_results": {"notes": ["The remaining notes are on the crystal's structure and ground state.", "The electrons with a U may settle in several states, and this is the lowest that a search found in this cell."]}, "run_times": {"this_property": ["Our DFT code, r²SCAN+U single point with density of states (36 atoms, 54 k-points, 504-point k-mesh for the density of states, spin-polarised): 4.2 min on 16 vCPUs (AMD EPYC)."]}}